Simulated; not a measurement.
{"formula": "PbAu2F8", "space_group": "I422", "property": "effective masses", "method": {"name": "r²SCAN without spin–orbit coupling or phonons, as the bare bands' conductivity masses, averaged over each edge's carriers at 300 K", "program": "The DFT code and BoltzTraP2 26.3.1", "known_error": "We have no test on the edges of a gap that may lie between d levels, whose masses depend strongly on the functional."}, "notes": ["A carrier's mass is the harmonic mean over directions.", "The distance to the next band is the least at one k-point, among the states within 0.1 eV of the edge.", "Spin–orbit coupling on its heavy atoms can change the masses markedly.", "Coordinates of k are in the reciprocal axes of the conventional cell.", "The remaining notes are on the crystal's structure and ground state.", "In our tests on compounds of Rh, Ir, Pd, Pt or Au with oxygen or a halogen, the gap in r²SCAN was typically 30 to 50% narrower than HSE06's, which may itself be too wide."], "values": {"electron_mass_mₑ": 2.0, "electron_masses_by_direction_mₑ": {"in the ab plane": 3.0, "along c": 1.1}, "electron_density_of_states_mass_mₑ": 3.4, "effective_density_of_conduction_states_at_300_K_per_cm3": 1.5e+20, "conduction_bottom_at": "Γ", "distance_to_the_next_conduction_band_eV": 0.0, "hole_mass_mₑ": 2.4, "hole_masses_by_direction_mₑ": {"in the ab plane": 6.7, "along c": 1.0}, "hole_density_of_states_mass_mₑ": 3.2, "effective_density_of_valence_states_at_300_K_per_cm3": 1.5e+20, "valence_top_at": "zone-boundary point k = (0, 0, 1)", "distance_to_the_next_valence_band_eV": 0.17}, "structure": {"cell": {"a": 5.759, "c": 11.15}, "sites": [["Pb", "2a", 0, 0, 0], ["Au", "4d", 0, 0.5, 0.25], ["F", "16k", 0.1649, 0.326, 0.8719]], "relaxed_in": "r²SCAN", "starting_structure": "a calculated one from the Alexandria database"}, "ground_state": {"method": "r²SCAN", "program": "dft", "energy_above_hull_meV_per_atom": 0, "magnetic_order": "none"}, "notes_on_the_results": {"notes": ["Two bands meet at the conduction bottom, to within 5 meV."]}, "run_times": {"this_property": ["r²SCAN single point with band energies, 2 runs (11 atoms, 75 k-points): 21 s (bands at 38 k-points) and 33 s (bands at 97 k-points) on 4 vCPUs (Intel Xeon).", "r²SCAN single point with band energies, 3 runs (11 atoms, 75 k-points): from 10 s (bands at 200 k-points) to 19 s (bands at 320 k-points) on 16 vCPUs (AMD EPYC), summing to 47 s.", "BoltzTraP2, band interpolation and Boltzmann transport (11 atoms, 5 bands, 295 irreducible k-points): 6 s on 4 vCPUs (AMD EPYC).", "Together these used 17 vCPU-minutes."]}}